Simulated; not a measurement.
{"formula": "Y2Ga2Sn", "space_group": "P4/mbm", "property": "electric field gradients and quadrupole couplings", "method": {"name": "r²SCAN", "program": "dft", "known_error": "In our tests on 74 crystals, 83 quadrupole couplings of various elements lay typically 10% from the measured ones, and within 25% four times in five, though small ones can be far off."}, "notes": ["The gradients are for atoms at rest. Vzz is the tensor's principal value of largest size. A coupling is the size of eQVzz/h, for the isotope's tabulated quadrupole moment Q (Stone, IAEA, INDC(NDS)-0833, 2021).", "Spin–orbit coupling is left out, which can move the gradients at and beside Sn. In our tests it moved some heavy elements' by next to nothing, and Bi's in Bi₂Se₃ by over half."], "caution": "Some of these results are doubtful; see the notes after them.", "structure": {"cell": {"a": 7.208, "c": 4.395}, "sites": [["Y", "4g", 0.1739, 0.6739, 0], ["Ga", "4h", 0.3777, 0.8777, 0.5], ["Sn", "2b", 0, 0, 0.5]], "relaxed_in": "r²SCAN", "starting_structure": "a calculated one from the Open Quantum Materials Database"}, "values": {"sites": {"Y": {"Vzz_1e21_V_per_m2": -6.99, "asymmetry": 0.69}, "Ga": {"Vzz_1e21_V_per_m2": -7.96, "asymmetry": 0.75, "Vzz_axis": "along c", "isotope": "69Ga", "quadrupole_coupling_size_MHz": 32.9, "highest_NQR_line_MHz": 17.9}, "Sn": {"Vzz_1e21_V_per_m2": -12.6, "asymmetry": 0.0}}}, "ground_state": {"method": "r²SCAN", "program": "dft", "energy_above_hull_meV_per_atom": 50, "magnetic_order": "none"}, "notes_on_the_results": {"notes": ["By Löwdin's projections, Ga's p orbital along the axis of Vzz holds 0.98 electrons, and the two across it 0.73 each on average. These counts move charge from anions to cations, so they compare only between sites with like neighbours, and to about 0.03 electron. In our tests such counts followed large changes of a gradient, but not always those of about 10%.", "At Y and Sn, a coarser mesh of k-points may change the gradient by up to a quarter, or by 0.04 × 10²¹ V/m² where it is small."]}, "run_times": {"this_property": ["r²SCAN single point with electric field gradients, 2 runs (10 atoms): 11 s (882 k-points) and 16 s (1,664 k-points) on 16 vCPUs (AMD EPYC).", "r²SCAN single point (10 atoms, 384 k-points): 26 s on 4 vCPUs (AMD EPYC).", "Together these used 8.9 vCPU-minutes."]}}